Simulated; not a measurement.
{"formula": "RbScO2", "space_group": "R-3m", "property": "orbital make-up of the electronic states", "method": {"name": "r²SCAN, with Löwdin's projections of the states", "program": "our DFT code", "known_error": "In our tests on 61 crystals, our DFT code and VASP agreed within 0.05 eV on a centre and 1 point on a share nine times in ten, but another choice of orbitals often changes a share by 10 to 60% of itself, and typically moves a centre by 0.1 eV, or by 0.3 for an early metal's d and 0.7 for a metal's p."}, "notes": ["Our DFT code projects the states on free atoms' orbitals, made orthogonal by Löwdin's method, and our own script averages over energy, so counts and shares are approximate.", "A shell's centre is the mean energy of the middle 80% of its filled states, over all its element's atoms, and its marks are the means around their 10% and 90% points. Its count includes its share of the bonds, so a formally empty shell has one too.", "What a shell has below the lowest energy that is counted, as in the 2s bands of N, O and F, is left out, so its count can be short.", "Energies are from the valence-band top, and states are counted down to −12 eV, or −17 for Rb 4p. A shell may have gaps between its marks, so its centre is a mean and needn't be a level. Weight in a distant band can pull a mark far out, and the centre too.", "The shares of the highest filled and the lowest empty state are means over any states that are degenerate with them. Those within 0.3 eV can differ, since a flatter band nearby can outweigh that state.", "The d shell of Sc is wide enough to take in part of the neighbours' states, so its weight in the filled states can be too high.", "These states are calculated without spin–orbit coupling, which would split Rb 4p.", "The remaining notes are on the crystal's structure and ground state.", "The gap in r²SCAN is typically 20 to 30% too narrow, by our tests."], "caution": "Some of these results are doubtful; see the notes after them.", "values": {"filled_shells": {"Rb 4p": {"electrons_per_atom": 5.9, "centre_eV": -10.21, "lower_mark_eV": -11.5, "upper_mark_eV": -9.5}, "Sc 3d": {"electrons_per_atom": 1.2, "centre_eV": -1.82, "lower_mark_eV": -2.7, "upper_mark_eV": -0.9}, "O 2p": {"electrons_per_atom": 5.1, "centre_eV": -1.37, "lower_mark_eV": -2.5, "upper_mark_eV": -0.3}}, "shares_within_0.3_eV_of_the_valence_band_top_percent": {"O 2p": 95, "Sc 3d": 1, "the rest": 4}, "shares_within_0.3_eV_of_the_conduction_band_bottom_percent": {"Sc 3d": 52, "O 2p": 4, "the rest": 43}, "shares_of_the_highest_filled_state_percent": {"O 2p": 98, "the rest": 2}, "shares_of_the_lowest_empty_state_percent": {"Sc 3d": 51, "O 2p": 4, "the rest": 46}}, "structure": {"cell": {"a": 3.25, "c": 19.21}, "sites": [["Rb", "3a", 0, 0, 0], ["Sc", "3b", 0, 0, 0.5], ["O", "6c", 0, 0, 0.2226]], "relaxed_in": "r²SCAN", "starting_structure": "a calculated one from the Materials Project"}, "ground_state": {"method": "r²SCAN", "program": "our DFT code", "energy_above_hull_meV_per_atom": 0, "magnetic_order": "none"}, "notes_on_the_results": {"notes": ["The highest energy at which Rb 4p holds most of the states is −9.20 eV, and the next band begins 6.00 eV above that.", "The rest of the states lies in shells that aren't named, such as most elements' outer s, or in no orbital, as between the atoms. At the conduction-band bottom it is so large that the named shells are a poor description. Most metals' empty p shells aren't projected on, so their neighbours' counts and shares take in part of that weight."]}, "run_times": {"this_property": ["Our DFT code, r²SCAN single point with density of states (4 atoms, 9×9×9 k-mesh, 20×20×20 k-mesh for the density of states): 20 s on 4 vCPUs (AMD EPYC)."]}}